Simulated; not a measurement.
{"formula": "LaYO3", "space_group": "Ibca", "property": "relaxed structure and formation energy", "method": {"name": "r²SCAN", "program": "dft", "known_error": "On oxides and halides in our tests, it missed measured formation enthalpies by 0.07 eV per atom and volumes by 1% on average. Its competing phases and elements may have used one too. Put on one zero, their energies agreed within 0.13 meV per atom in nine of ten, but about one magnetic run in fifty ended in another state."}, "notes": ["A learned potential took the relaxation's first steps, and DFT finished it. No distortion of lower symmetry was looked for, except any that an order of spins or orbitals brings, so the crystal may be unstable against one.", "The hull is built from a list of measured and predicted phases of these elements, in the same method. Most of those were relaxed by a learned potential and then loosely by DFT, which in a few left the potential's cell as it was.", "In our tests the cohesive energies of 22 transition metals missed by 0.4 eV per atom on average, and a compound carries its elements' errors in proportion.", "A label such as La1 counts that element's sites, in the structure's order.", "The formation energy is relative to double hcp La, hcp Y (ferromagnetic in r²SCAN, unlike the real metal; the moments lower that metal by about 40 meV per Y atom) and O₂ molecules.", "The gap in r²SCAN is typically 20 to 30% too narrow, by our tests."], "values": {"formation_energy_eV_per_atom": -3.745, "energy_above_hull_meV_per_atom": 32, "cohesive_energy_eV_per_atom": 7.06, "band_gap_eV": 4.22, "gap_is_direct": true, "least_direct_gap_eV": 4.22, "density_g_per_cm3": 5.51, "volume_Å3_per_atom": 16.62, "magnetic_order": "none", "dimensions_of_bonding": 3, "is_polar": false, "nearest_neighbours_Å": {"Y–O": 2.25, "La–O": 2.37}, "neighbours": {"La1 and La2": "6 O at 2.37 to 2.49 Å", "Y1 and Y2": "6 O at 2.25 to 2.41 Å", "O1 and O3": "2 Y at 2.25 to 2.41 Å and 2 La at 2.37 to 2.40 Å", "O2": "2 Y at 2.29 and 2.30 Å and 2 La at 2.47 and 2.49 Å"}, "shortest_distances_of_other_pairs_Å": {"La–Y": 3.65, "Y–Y": 3.66, "La–La": 3.68}, "lowest_mixture_of_other_formulas": [{"formula": "La2O3", "space_group": "P-3m1", "share_of_atoms": 0.5, "formation_energy_eV_per_atom": -3.683, "structure_is_from": "the Materials Project"}, {"formula": "Y2O3", "space_group": "Ia-3", "share_of_atoms": 0.5, "formation_energy_eV_per_atom": -3.871, "structure_is_from": "the Materials Project"}], "energy_above_that_mixture_meV_per_atom": 32}, "structure": {"cell": {"a": 10.971, "b": 10.992, "c": 11.023}, "sites": [["La", "8a", 0, 0, 0], ["La", "8d", 0.25, 0.2236, 0], ["Y", "8c", 0.2182, 0, 0.25], ["Y", "8e", 0, 0.25, 0.2779], ["O", "16f", 0.098, 0.142, 0.1342], ["O", "16f", 0.1308, 0.1037, 0.8497], ["O", "16f", 0.1404, 0.1262, 0.3907]], "relaxed_in": "r²SCAN", "before_relaxation": {"source": "an ordered model of a disordered alloy, made by putting other elements into a structure from the Materials Project or the Crystallography Open Database and relaxing it with the learned potential PET-OMat", "space_group": "Ibca", "cell": {"a": 11.023, "b": 11.03, "c": 11.033}, "sites": [["La", "8a", 0, 0, 0], ["La", "8d", 0.25, 0.2239, 0], ["Y", "8c", 0.2184, 0, 0.25], ["Y", "8e", 0, 0.25, 0.2777], ["O", "16f", 0.098, 0.1425, 0.1334], ["O", "16f", 0.1305, 0.1039, 0.8503], ["O", "16f", 0.1406, 0.1257, 0.391]]}}, "notes_on_the_results": {"notes": ["Through its 6 O, each La shares edges with 2 La and 4 Y, and corners with 2 La (La–O–La 118°) and 4 Y. Through its 6 O, each Y shares edges with 4 La and 2 Y, and corners with 4 La and 2 Y (Y–O–Y 129°).", "Another structure of this formula, one from the Materials Project in space group Pnma, lies 16 meV per atom below the crystal. That structure has a formation energy of −3.761 eV per atom and 15.3 Å³ per atom, and is listed with 20 atoms in its primitive cell. On its own mesh of k-points, that structure's gap is 5.0 eV in r²SCAN. The Materials Project or the COD lists a sample in that space group.", "No moments survive from a start with parallel spins.", "The band gap is direct, at Γ."]}, "run_times": {"relaxation_and_ground_state": ["The learned potential PET-MAD, first guess at the structure, which DFT may not use (40 atoms): 9 s on 4 vCPUs (Intel Xeon).", "r²SCAN single point, 2 runs (40 atoms): 54 s (16 k-points, spin-polarised) and 95 s (72 k-points) on 4 vCPUs (Intel Xeon).", "r²SCAN relaxation (40 atoms, 16 k-points, 5 steps): 31 s on 4 vCPUs (AMD EPYC 9R45).", "r²SCAN single point with band energies, 2 runs (40 atoms, 16 k-points): 10 s (bands at 4 k-points) and 27 s (bands at 37 k-points) on 16 vCPUs (AMD EPYC).", "Together these used 22 vCPU-minutes."]}}